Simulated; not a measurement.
{"formula": "ZnSiAs2", "space_group": "I-42d", "property": "relaxed structure and ground state", "method": {"name": "LDA", "program": "dft", "in_general": "The crystal is relaxed with density functional theory in a plane-wave PAW code, using LDA, the local density approximation, with spin. DFT starts from a learned potential's guess (PET-MAD or PET-OMat) where that lies near the starting structure, and from the starting structure too where the guess goes far. A few collinear magnetic orders are tried wherever a moment survives, and the relaxation keeps the starting symmetry unless such an order lowers it. All this is at 0 K, for perfectly ordered crystals, without zero-point energy, spin–orbit coupling, a Hubbard U or long-range dispersion forces.", "caveats": ["Its PAW files were made for PBE, and in tests two programs' LDA formation energies typically differed by 0.01 eV per atom, and by 0.02 in oxides."]}, "values": {"volume_Å3_per_atom": 20.71, "density_g_per_cm3": 4.88, "formation_energy_eV_per_atom": -0.183, "band_gap_eV": 0.99, "least_direct_gap_eV": 0.99, "magnetic_order": "none"}, "structure": {"cell": {"a": 5.531, "c": 10.833}, "sites": [["Zn", "4a", 0, 0, 0], ["Si", "4b", 0, 0, 0.5], ["As", "8d", 0.2591, 0.25, 0.125]], "relaxed_in": "LDA", "starting_structure": "a calculated one from the Materials Project", "before_relaxation": {"space_group": "I-42d", "cell": {"a": 5.607, "c": 10.939}, "sites": [["Zn", "4a", 0, 0, 0], ["Si", "4b", 0, 0, 0.5], ["As", "8d", 0.2628, 0.25, 0.125]]}}, "notes_on_the_results": {"notes": ["Relaxed ZnSiAs₂: space group I-42d, 8 atoms in the primitive cell, 20.71 Å³ per atom, 4.88 g/cm³", "Neighbours: Zn has 4 As at 2.41 Å [ZnAs₄ tetrahedron]. Si has 4 As at 2.35 Å [SiAs₄ tetrahedron]. As has 2 Si at 2.35 Å and 2 Zn at 2.41 Å. The shortest Zn–Zn distance is 3.87 Å, Zn–Si 3.87 Å and Si–Si 3.87 Å.", "Formation energy: −0.183 eV per atom, from hcp Zn (space group P6_3/mmc), Si (space group Fd-3m) and grey As (space group R-3m).", "Magnetism: no moments survive from a start with parallel spins.", "Band gap (LDA): 0.99 eV, direct, at Γ."]}, "run_times": {"this_calculation": ["LDA single point, 3 runs (8 atoms): from 7 s (256 k-points) to 9 s (245 k-points) on 4 vCPUs, summing to 25 s.", "LDA relaxation (8 atoms, 147 k-points, 4 steps): 17 s on 4 vCPUs (AMD EPYC).", "LDA single point with band energies, 2 runs (8 atoms, 147 k-points): 4 s (bands at 3 k-points) and 24 s (bands at 90 k-points) on 4 vCPUs.", "Together these used 4.7 vCPU-minutes."]}}